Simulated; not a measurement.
{"formula": "SrSiF6", "space_group": "R-3m", "property": "refractive index and optical absorption", "method": {"name": "r²SCAN by independent particles, moved to HSE06's gap, without excitons, local fields, phonons or spin–orbit coupling", "program": "dft", "known_error": "In our tests on 54 crystals with direct gaps over 1.2 eV, it missed the refractive index measured below the gap by 3% on average, while Abbe numbers were about a quarter too high, and absorption near the edge was often only half the measured."}, "notes": ["The onsets rest on HSE06's gap, which is too narrow in such halides, and leave out excitons, which lower a real edge and so take back part of that error. In our tests on five, that gap lay from 1.5 eV under the measured edge of absorption to 0.3 above it.", "The remaining notes are on the crystal's structure and ground state.", "The gap of a halide in r²SCAN is typically 25 to 35% too narrow, by our tests."], "caution": "The crystal's structure or ground state is in some doubt; see the notes after the results.", "structure": {"cell": {"a": 6.968, "c": 6.643}, "sites": [["Sr", "3a", 0, 0, 0], ["Si", "3b", 0, 0, 0.5], ["F", "18h", 0.1129, 0.8871, 0.651]], "relaxed_in": "r²SCAN", "starting_structure": "a calculated one, made by putting other elements into a structure from the Materials Project or the Crystallography Open Database and relaxing it with the learned potential PET-OMat"}, "values": {"refractive_index_at_long_wavelengths": 1.44, "electronic_permittivity": 2.08, "refractive_index_at_589_nm": 1.45, "refractive_index_at_589_nm_by_polarisation": {"across c": 1.44, "along c": 1.46}, "birefringence_at_long_wavelengths": 0.017, "birefringence_at_589_nm": 0.017, "abbe_number": 140, "onset_of_direct_absorption_at_1_per_μm_eV": 10.84, "onset_above_band_gap_eV": 0.76, "onset_of_direct_absorption_at_10_per_μm_eV": 11.51, "direct_absorption_at_589_nm_per_μm": 0, "efficiency_of_an_ideal_solar_cell_0.5_μm_thick_by_direct_absorption_percent": 0.0}, "ground_state": {"method": "r²SCAN", "program": "dft", "energy_above_hull_meV_per_atom": 0, "magnetic_order": "none"}, "notes_on_the_results": {"notes": ["Every transition is moved up by 1.39 eV, which makes the least direct gap 10.07 eV, as in HSE06. That is also its band gap.", "The transition across r²SCAN's least direct gap, at Γ, is forbidden or nearly so: its Kane energy 2|p|²/m is under 0.01 eV. The first transition at that point whose mean Kane energy is 1 eV or more lies 0.75 eV higher.", "Direct absorption that is under 1 per μm, but can still matter in a thick piece, begins at the least direct gap of 10.07 eV.", "Some polarisation reaches 1 per μm at 10.83 eV, and at 11.26 eV all of them do, a spread of 0.44 eV. By axis, it is first reached at 10.83 eV across c and 11.26 eV along c.", "Up to 17 eV, the mean ε₂, smoothed, has peaks of 2.8 at 13.3 eV and 1.7 at 14.5 eV.", "The remaining notes are on the crystal's structure and ground state.", "Learned potentials relaxed some other structures of this formula and put them higher, and DFT didn't calculate them, so one may still be lower."]}, "run_times": {"this_property": ["HSE06 single point (8 atoms, 4×4×4 k-mesh): 6 s on 16 vCPUs (AMD EPYC).", "r²SCAN single point with independent-particle optics, 2 runs (8 atoms, 160 k-points): 6 s (1 k-point for the optics, 25 empty bands) and 82 s (33 empty bands) on 4 vCPUs (AMD EPYC).", "Together these used 7.5 vCPU-minutes."]}}